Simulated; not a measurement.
{"formula": "Zn3As2", "space_group": "P4_2/nmc", "property": "relaxed structure and ground state", "method": {"name": "optB86b-vdW", "program": "VASP 6.6.1", "in_general": "The crystal is relaxed with density functional theory in VASP, a plane-wave PAW code, using optB86b-vdW, a nonlocal van der Waals functional, with spin. DFT starts from a learned potential's guess (PET-MAD or PET-OMat) where that lies near the starting structure, and from the starting structure too where the guess goes far. A few collinear magnetic orders are tried wherever a moment survives, and the relaxation keeps the starting symmetry unless such an order lowers it. All this is at 0 K, for perfectly ordered crystals, without zero-point energy, spin–orbit coupling or a Hubbard U. VASP gives the energies, forces and stresses, and our own optimiser moves the atoms and the cell, with the stress corrected for the finite cutoff."}, "structure": {"origin_choice": 2, "cell": {"a": 8.359, "c": 11.756}, "sites": [["Zn", "8g", 0.25, 0.0301, 0.1376], ["Zn", "8g", 0.25, 0.5023, 0.395], ["Zn", "8g", 0.25, 0.5279, 0.8623], ["As", "4c", 0.75, 0.25, 0.0011], ["As", "4d", 0.25, 0.25, 0.4971], ["As", "8f", 0.0006, 0.9994, 0.25]], "relaxed_in": "optB86b-vdW", "starting_structure": "a calculated one from the Materials Project", "before_relaxation": {"space_group": "P4_2/nmc", "origin_choice": 2, "cell": {"a": 8.327, "c": 11.736}, "sites": [["Zn", "8g", 0.25, 0.0304, 0.1362], ["Zn", "8g", 0.25, 0.5032, 0.3962], ["Zn", "8g", 0.25, 0.528, 0.8601], ["As", "4c", 0.75, 0.25, 0.0033], ["As", "4d", 0.25, 0.25, 0.4963], ["As", "8f", 0.0023, 0.9977, 0.25]]}}, "values": {"volume_Å3_per_atom": 20.54, "density_g_per_cm3": 5.59, "formation_energy_eV_per_atom": -0.117, "band_gap_eV": 0.0, "magnetic_order": "none"}, "notes_on_the_results": {"notes": ["Relaxed Zn₃As₂: space group P4_2/nmc, 40 atoms in the primitive cell, 20.54 Å³ per atom, 5.59 g/cm³", "Neighbours: Zn1 has 4 As (1 at 2.47, 2 at 2.48 and 1 at 2.85 Å) and 3 Zn (1 at 3.04 and 2 at 3.15 Å) [ZnAs₄ tetrahedron, uneven bonds, angles 103 to 116°]. Zn2 has 4 As (1 at 2.42, 1 at 2.43 and 2 at 2.69 Å) and 5 Zn (1 at 3.04, 2 at 3.15 and 2 at 3.16 Å) [ZnAs₄ tetrahedron, uneven bonds, angles 101 to 119°]. Zn3 has 4 As (1 at 2.45, 2 at 2.49 and 1 at 2.81 Å) and 2 Zn at 3.16 Å [ZnAs₄ tetrahedron, uneven bonds, angles 103 to 115°]. As1 has 6 Zn (2 at 2.42, 2 at 2.45 and 2 at 2.85 Å). As2 has 6 Zn (2 at 2.43, 2 at 2.47 and 2 at 2.81 Å). As3 has 6 Zn (2 at 2.48, 2 at 2.49 and 2 at 2.69 Å).", "Formation energy: −0.117 eV per atom, from hcp Zn (space group P6_3/mmc) and grey As (space group R-3m).", "Magnetism: no moments. No lower state came from starting with parallel spins.", "Band gap (optB86b-vdW): none, as the valence and conduction bands overlap, by at least 0.03 eV. The density of states at the Fermi level, averaged over about 0.1 eV, is under 0.02 per eV per atom."]}, "run_times": {"this_calculation": ["The learned potential PET-MAD, first guess at the structure, which DFT may not use (40 atoms): 9 s on 4 vCPUs (AMD EPYC).", "VASP, optB86b-vdW single point, 4 runs (40 atoms): from 5.0 min (8 k-points, spin-polarised, light settings) to 15 min (64 k-points) on 32 vCPUs (Intel Xeon), summing to 36 min.", "The learned potential PET-OMat, finite-difference Hessian to precondition DFT's relaxation (40 atoms): 13 s on 4 vCPUs (AMD EPYC).", "VASP, optB86b-vdW relaxation (40 atoms, 36 k-points, 6 steps): 23 min on 32 vCPUs (AMD EPYC).", "VASP, optB86b-vdW single point with band energies (40 atoms, 64 k-points, bands at 123 k-points): 76 min on 32 vCPUs (AMD EPYC).", "Together these used 72 vCPU-hours."]}}